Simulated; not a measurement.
{"film": "amorphous In–Ga–Zn oxide (In:Ga:Zn = 3:1:2)", "defect": "none", "method": "Plane-wave PAW DFT in VASP 6.6.1, with the potentials In_d, Ga_d_GW, Zn, O and H, at 450 eV, in a periodic amorphous cell of about 72 metal atoms, made self-consistent at the one k-point (¼, ¼, ¼). Each run begins with a rough one in PBEsol, which in a charged cell gives a BRMIX warning, as it starts from neutral atoms. Every run is a single point at a structure that r²SCAN relaxed in our DFT code, in a cell that a learned potential had quenched. The O K edge is the absorption of X-rays by one O's 1s electron, in the dipole approximation, as the mean of three polarisations. The cell is made self-consistent, without spin, with a whole 1s electron or half of one taken from that O and from the cell, in the meta-GGA r²SCAN or LAK. With that density held, the empty levels are found at four special k-points. A line's energy is its level, plus the cost in total energy of the whole hole in the same functional, plus one constant for each method, which puts crystalline ZnO's highest peak at 537.6 eV, the median of seven published spectra, which span 1.1 eV. Lines are Gaussians, 1 eV wide at half height, and there are no vibrations or excitations of a second electron. Everything is for 528 to 548 eV. The edge is where the cross-section first reaches 0.25 Mb, the mean energy is weighted by it, and a peak is a maximum that stands out by 3% of the highest. An initial-state shift is the depth of r²SCAN's 1s level with no hole, less the mean in the perfect cell. The O were drawn at random. In, Ga and Zn count as bonded to O within 2.65, 2.35 and 2.5 Å, and to H within 2.45, 2.2 and 2.25, and H to O within 1.3.", "film's_making": "The film is modelled by 7 cubic, periodic and stoichiometric cells of 168 atoms, with no surface and no hydrogen of their own. A learned potential cooled each from a melt, at 10 K/ps from 1,900 to 700 K, at no pressure. 1 more of this film's cells was dropped for beginning to crystallise. r²SCAN relaxed the cells to zero pressure, though a cube keeps a shear stress of about 1 GPa, and aged them: it put a vacancy (neutral, and +2) or a proton at each O, or a hydride beside each metal atom, relaxed, undid that and relaxed again, and kept any form that was over 0.04 eV lower with no O–O or metal–metal bond. A wider search can still find lower ones. A sputtered or ALD film isn't made so, and its structure may differ.", "known_errors": "At three sites in r²SCAN with a whole hole, a 3×3×3 mesh in place of the four k-points changed the cross-section by 1% on average, and moved the edge and peaks by at most 0.1 eV, though a faint peak can come or go. No larger cell was tried, and no second code has repeated a spectrum.", "lab_check": "Six measured peaks of crystalline β-Ga₂O₃, In₂O₃ and Mg(OH)₂ were compared with our nearest ones. On the scale that we had fixed beforehand, from the highest peaks of ZnO and MgO, r²SCAN's with a whole hole were 1.0 eV off on average, or 30% of the peaks' spacing, which misses our bar of 15%. That matched different peaks of MgO, so after seeing the spectra we set the scale here on ZnO alone. On it the miss is 0.5 eV (15%) with a whole hole in either functional, which is no fresh test. Half a hole does as well on the oxides, but gives no separate first peak in the hydroxide. The heights weren't checked, and we found no measured spectrum of a film like these or of a defect.", "series": "O K edges: perfect cells of amorphous In–Ga–Zn oxide (In:Ga:Zn = 3:1:2)", "cell": {"name": "cell 7", "atoms": "In36 Ga12 Zn24 O96", "side_Å": 12.89, "film's_density_g/cm³": 6.19}, "atoms": [{"O": "atom 101", "neighbours_(and_how_many_O_each_metal_has)": "Zn at 1.95 Å (4 O), Ga at 1.96 Å (5 O), Zn at 1.97 Å (4 O), Zn at 2.07 Å (4 O)", "initial-state_shift_in_r²SCAN_eV": 0.44, "cross-section_in_Mb_at_every_0.5_eV_from_528_eV": {"r²SCAN, whole hole": "0.00 0.00 0.00 0.00 0.00 0.00 0.01 0.04 0.11 0.22 0.44 0.77 1.11 1.29 1.20 1.08 0.93 0.74 0.70 0.75 0.77 0.74 0.66 0.57 0.48 0.41 0.41 0.47 0.50 0.50 0.50 0.49 0.45 0.36 0.32 0.32 0.34 0.40 0.42 0.37 0.34"}, "peaks_in_eV_(and_Mb)": {"r²SCAN, whole hole": "534.5 (1.29), 537.9 (0.77), 542.6 (0.50), 546.8 (0.43)", "r²SCAN, half a hole": "535.1 (1.35), 537.8 (0.96), 542.7 (0.66), 546.5 (0.50)", "LAK, whole hole": "534.3 (1.23), 537.9 (0.76), 542.8 (0.50), 546.8 (0.41)"}, "edge_eV": {"r²SCAN, whole hole": 532.59, "r²SCAN, half a hole": 532.64, "LAK, whole hole": 532.44}, "mean_energy_eV": {"r²SCAN, whole hole": 538.74, "r²SCAN, half a hole": 539.05, "LAK, whole hole": 538.68}}, {"O": "atom 153", "neighbours_(and_how_many_O_each_metal_has)": "Zn at 1.95 Å (4 O), In at 2.06 Å (6 O), In at 2.08 Å (5 O)", "initial-state_shift_in_r²SCAN_eV": -0.33, "cross-section_in_Mb_at_every_0.5_eV_from_528_eV": {"r²SCAN, whole hole": "0.00 0.00 0.00 0.00 0.02 0.07 0.18 0.33 0.50 0.66 0.81 0.80 0.73 0.76 0.74 0.58 0.56 0.62 0.66 0.69 0.71 0.65 0.55 0.53 0.56 0.60 0.58 0.51 0.48 0.44 0.39 0.40 0.42 0.39 0.34 0.31 0.31 0.34 0.38 0.40 0.39"}, "peaks_in_eV_(and_Mb)": {"r²SCAN, whole hole": "533.2 (0.83), 534.7 (0.78), 538.0 (0.71), 540.6 (0.61), 544.0 (0.42)", "r²SCAN, half a hole": "533.0 (0.83), 534.5 (0.89), 537.7 (0.88), 540.4 (0.78)", "LAK, whole hole": "533.2 (0.84), 537.9 (0.67), 540.6 (0.58), 544.0 (0.42)"}, "edge_eV": {"r²SCAN, whole hole": 531.27, "r²SCAN, half a hole": 531.05, "LAK, whole hole": 531.21}, "mean_energy_eV": {"r²SCAN, whole hole": 538.53, "r²SCAN, half a hole": 538.64, "LAK, whole hole": 538.47}}, {"O": "atom 121", "neighbours_(and_how_many_O_each_metal_has)": "In at 2.09 Å (5 O), In at 2.15 Å (7 O), Zn at 2.17 Å (5 O), In at 2.18 Å (5 O)", "initial-state_shift_in_r²SCAN_eV": 0.1, "cross-section_in_Mb_at_every_0.5_eV_from_528_eV": {"r²SCAN, whole hole": "0.00 0.00 0.00 0.00 0.01 0.03 0.08 0.19 0.38 0.74 1.17 1.21 0.87 0.59 0.48 0.49 0.58 0.64 0.62 0.66 0.79 0.82 0.79 0.76 0.74 0.63 0.51 0.47 0.43 0.38 0.34 0.32 0.29 0.26 0.26 0.26 0.27 0.29 0.29 0.28 0.30"}, "peaks_in_eV_(and_Mb)": {"r²SCAN, whole hole": "533.3 (1.26), 538.4 (0.83)", "r²SCAN, half a hole": "533.3 (1.36), 539.5 (1.01)", "LAK, whole hole": "533.3 (1.22), 536.5 (0.63), 538.4 (0.79)"}, "edge_eV": {"r²SCAN, whole hole": 531.7, "r²SCAN, half a hole": 531.58, "LAK, whole hole": 531.69}, "mean_energy_eV": {"r²SCAN, whole hole": 538.18, "r²SCAN, half a hole": 538.34, "LAK, whole hole": 538.18}}, {"O": "atom 109", "neighbours_(and_how_many_O_each_metal_has)": "In at 2.09 Å (6 O), Zn at 2.15 Å (5 O), In at 2.21 Å (6 O), In at 2.29 Å (6 O)", "initial-state_shift_in_r²SCAN_eV": -0.3, "cross-section_in_Mb_at_every_0.5_eV_from_528_eV": {"r²SCAN, whole hole": "0.00 0.00 0.00 0.00 0.01 0.04 0.11 0.29 0.56 0.75 0.89 1.02 0.97 0.79 0.63 0.53 0.47 0.49 0.61 0.79 0.81 0.70 0.67 0.67 0.64 0.57 0.52 0.49 0.46 0.43 0.40 0.36 0.32 0.29 0.28 0.26 0.25 0.27 0.32 0.37 0.39"}, "peaks_in_eV_(and_Mb)": {"r²SCAN, whole hole": "533.6 (1.03), 537.8 (0.84)", "r²SCAN, half a hole": "533.7 (1.14), 537.5 (0.96), 539.7 (0.80)", "LAK, whole hole": "533.7 (1.00), 537.8 (0.80)"}, "edge_eV": {"r²SCAN, whole hole": 531.42, "r²SCAN, half a hole": 531.17, "LAK, whole hole": 531.38}, "mean_energy_eV": {"r²SCAN, whole hole": 538.22, "r²SCAN, half a hole": 538.34, "LAK, whole hole": 538.23}}, {"O": "atom 100", "neighbours_(and_how_many_O_each_metal_has)": "Zn at 1.90 Å (4 O), In at 2.05 Å (5 O), In at 2.08 Å (6 O)", "initial-state_shift_in_r²SCAN_eV": -0.2, "cross-section_in_Mb_at_every_0.5_eV_from_528_eV": {"r²SCAN, whole hole": "0.00 0.00 0.00 0.00 0.02 0.08 0.21 0.40 0.55 0.63 0.67 0.68 0.69 0.73 0.79 0.80 0.75 0.75 0.77 0.76 0.72 0.65 0.55 0.48 0.49 0.45 0.39 0.35 0.33 0.34 0.38 0.41 0.40 0.37 0.34 0.32 0.34 0.36 0.37 0.37 0.38"}, "peaks_in_eV_(and_Mb)": {"r²SCAN, whole hole": "535.3 (0.80), 537.1 (0.77), 543.6 (0.41)", "r²SCAN, half a hole": "537.6 (0.95), 543.3 (0.49)", "LAK, whole hole": "535.2 (0.81), 543.8 (0.39)"}, "edge_eV": {"r²SCAN, whole hole": 531.13, "r²SCAN, half a hole": 530.95, "LAK, whole hole": 531.08}, "mean_energy_eV": {"r²SCAN, whole hole": 538.33, "r²SCAN, half a hole": 538.44, "LAK, whole hole": 538.28}}, {"O": "atom 112", "neighbours_(and_how_many_O_each_metal_has)": "Ga at 1.89 Å (5 O), In at 2.14 Å (6 O), In at 2.21 Å (6 O), In at 2.37 Å (5 O)", "initial-state_shift_in_r²SCAN_eV": -0.27, "cross-section_in_Mb_at_every_0.5_eV_from_528_eV": {"r²SCAN, whole hole": "0.00 0.00 0.00 0.00 0.00 0.02 0.05 0.14 0.31 0.59 0.86 1.00 1.01 0.83 0.58 0.56 0.60 0.57 0.58 0.70 0.79 0.84 0.84 0.76 0.71 0.63 0.57 0.52 0.46 0.43 0.42 0.39 0.36 0.34 0.31 0.29 0.30 0.32 0.35 0.35 0.34"}, "peaks_in_eV_(and_Mb)": {"r²SCAN, whole hole": "533.8 (1.02), 536.0 (0.60), 538.8 (0.85)", "r²SCAN, half a hole": "533.9 (1.04), 538.8 (1.02)", "LAK, whole hole": "533.8 (0.98), 538.8 (0.81)"}, "edge_eV": {"r²SCAN, whole hole": 531.86, "r²SCAN, half a hole": 531.72, "LAK, whole hole": 531.87}, "mean_energy_eV": {"r²SCAN, whole hole": 538.57, "r²SCAN, half a hole": 538.81, "LAK, whole hole": 538.59}}, {"O": "atom 98", "neighbours_(and_how_many_O_each_metal_has)": "In at 2.04 Å (6 O), In at 2.08 Å (6 O), In at 2.19 Å (6 O)", "initial-state_shift_in_r²SCAN_eV": -0.34, "cross-section_in_Mb_at_every_0.5_eV_from_528_eV": {"r²SCAN, whole hole": "0.00 0.00 0.00 0.00 0.01 0.05 0.11 0.24 0.42 0.62 0.93 1.16 1.01 0.71 0.55 0.56 0.55 0.57 0.69 0.77 0.73 0.64 0.62 0.61 0.58 0.54 0.49 0.46 0.41 0.38 0.38 0.37 0.35 0.33 0.31 0.32 0.32 0.30 0.28 0.28 0.28"}, "peaks_in_eV_(and_Mb)": {"r²SCAN, whole hole": "533.5 (1.16), 537.5 (0.78)", "r²SCAN, half a hole": "533.7 (1.19), 537.3 (0.91)", "LAK, whole hole": "533.5 (1.12), 537.5 (0.75)"}, "edge_eV": {"r²SCAN, whole hole": 531.53, "r²SCAN, half a hole": 531.31, "LAK, whole hole": 531.52}, "mean_energy_eV": {"r²SCAN, whole hole": 538.23, "r²SCAN, half a hole": 538.35, "LAK, whole hole": 538.24}}, {"O": "atom 138", "neighbours_(and_how_many_O_each_metal_has)": "Ga at 1.82 Å (4 O), Zn at 1.91 Å (4 O), In at 2.13 Å (6 O)", "initial-state_shift_in_r²SCAN_eV": -0.1, "cross-section_in_Mb_at_every_0.5_eV_from_528_eV": {"r²SCAN, whole hole": "0.00 0.00 0.00 0.00 0.00 0.01 0.03 0.08 0.19 0.38 0.63 0.80 0.81 0.83 0.78 0.73 0.82 1.06 1.11 0.95 0.89 0.79 0.67 0.64 0.62 0.55 0.48 0.42 0.36 0.31 0.28 0.28 0.29 0.29 0.28 0.29 0.31 0.31 0.29 0.30 0.33"}, "peaks_in_eV_(and_Mb)": {"r²SCAN, whole hole": "534.5 (0.83), 536.8 (1.13)", "r²SCAN, half a hole": "534.6 (0.79), 536.9 (1.27)", "LAK, whole hole": "534.4 (0.82), 536.7 (1.12)"}, "edge_eV": {"r²SCAN, whole hole": 532.18, "r²SCAN, half a hole": 532.11, "LAK, whole hole": 532.13}, "mean_energy_eV": {"r²SCAN, whole hole": 538.42, "r²SCAN, half a hole": 538.79, "LAK, whole hole": 538.39}}], "mean_spectrum_of_those_atoms": {"cross-section_in_Mb_at_every_0.5_eV_from_528_eV": {"r²SCAN, whole hole": "0.00 0.00 0.00 0.00 0.01 0.04 0.10 0.21 0.38 0.57 0.80 0.93 0.90 0.82 0.72 0.67 0.66 0.68 0.72 0.76 0.78 0.73 0.67 0.63 0.60 0.55 0.49 0.46 0.43 0.40 0.39 0.38 0.36 0.33 0.30 0.30 0.31 0.33 0.34 0.34 0.34", "r²SCAN, half a hole": "0.00 0.00 0.00 0.01 0.03 0.07 0.15 0.26 0.39 0.57 0.77 0.91 0.93 0.87 0.80 0.74 0.72 0.77 0.86 0.93 0.93 0.87 0.83 0.81 0.77 0.71 0.64 0.59 0.54 0.51 0.49 0.47 0.43 0.38 0.36 0.35 0.37 0.38 0.38 0.38 0.38", "LAK, whole hole": "0.00 0.00 0.00 0.00 0.01 0.04 0.11 0.22 0.38 0.57 0.79 0.91 0.89 0.80 0.69 0.64 0.64 0.66 0.69 0.73 0.75 0.69 0.63 0.60 0.57 0.53 0.48 0.44 0.41 0.39 0.38 0.37 0.36 0.33 0.30 0.29 0.30 0.32 0.33 0.33 0.33"}, "peaks_in_eV_(and_Mb)": {"r²SCAN, whole hole": "533.6 (0.93), 537.9 (0.78)", "r²SCAN, half a hole": "533.8 (0.94), 537.7 (0.94)", "LAK, whole hole": "533.6 (0.92), 537.8 (0.75)"}, "edge_eV": {"r²SCAN, whole hole": 531.63, "r²SCAN, half a hole": 531.45, "LAK, whole hole": 531.6}, "mean_energy_eV": {"r²SCAN, whole hole": 538.41, "r²SCAN, half a hole": 538.6, "LAK, whole hole": 538.38}}, "run_times": ["r²SCAN ground state, with core levels and field gradients, in VASP (168 atoms): 721 s on 16 vCPUs (AMD EPYC).", "r²SCAN single point with a core hole, and its absorption at that density, in VASP, 8 runs (168 atoms): 1,412 to 2,731 s each on 16 vCPUs (AMD EPYC, Intel Xeon).", "r²SCAN single point with half a core hole, and its absorption at that density, in VASP, 8 runs (168 atoms): 1,748 to 2,983 s each on 16 vCPUs (AMD EPYC, Intel Xeon).", "LAK single point with a core hole, and its absorption at that density, in VASP, 8 runs (168 atoms): 1,565 to 4,908 s each on 16 vCPUs (AMD EPYC, Intel Xeon).", "LAK ground state, with core levels and field gradients, in VASP (168 atoms): 786 s on 16 vCPUs (AMD EPYC)."]}